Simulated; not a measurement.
{"formula": "BaCuF6", "space_group": "P-1", "property": "electric field gradients and quadrupole couplings", "method": {"name": "r²SCAN", "program": "dft", "known_error": "In our tests on 74 crystals, none a known magnet or with a U, 83 quadrupole couplings lay typically 10% from the measured ones, but small ones can be far off, and in four salts with nearly degenerate d orbitals Fe's Mössbauer splittings were mostly 1.6 to 3 times too large."}, "notes": ["The gradients are for atoms at rest. Vzz is the tensor's principal value of largest size. A coupling is the size of eQVzz/h, for the isotope's tabulated quadrupole moment Q (Stone, IAEA, INDC(NDS)-0833, 2021). A site's number counts its element's sites in the structure's order.", "The gradients are those of the magnetic state, whose order, uneven filling of the orbitals or slight distortion can give a site a gradient or an asymmetry that the structure's symmetry forbids. Where it makes a site's atoms differ, the largest is given. An NQR line leaves out the hyperfine field of that order, which would split it.", "The remaining notes are on the crystal's structure and ground state.", "r²SCAN can choose the wrong magnetic order, or give one to a crystal that really has none."], "caution": "The crystal's structure or ground state is in some doubt; see the notes after the results.", "structure": {"cell": {"a": 4.655, "b": 4.839, "c": 4.952, "alpha": 97.47, "beta": 98.89, "gamma": 98.61}, "sites": [["Ba", "1a", 0, 0, 0], ["Cu", "1h", 0.5, 0.5, 0.5], ["F", "2i", 0.185, 0.5669, 0.282], ["F", "2i", 0.2782, 0.1919, 0.5661], ["F", "2i", 0.4235, 0.731, 0.8158]], "relaxed_in": "r²SCAN", "starting_structure": "a calculated one from the Open Quantum Materials Database"}, "values": {"sites": {"Ba": {"Vzz_1e21_V_per_m2": 6.31, "asymmetry": 0.72, "isotope": "137Ba", "quadrupole_coupling_size_MHz": 36.0, "highest_NQR_line_MHz": 19.5}, "Cu": {"Vzz_1e21_V_per_m2": -13.7, "asymmetry": 0.03, "Vzz_axis": "towards a neighbouring F", "isotope": "63Cu", "quadrupole_coupling_size_MHz": 73.1, "highest_NQR_line_MHz": 36.6}, "F1": {"Vzz_1e21_V_per_m2": 24.6, "asymmetry": 0.13}, "F2": {"Vzz_1e21_V_per_m2": 24.7, "asymmetry": 0.13}, "F3": {"Vzz_1e21_V_per_m2": 16.0, "asymmetry": 0.17}}}, "ground_state": {"method": "r²SCAN", "program": "dft", "energy_above_hull_meV_per_atom": 2, "magnetic_order": "antiferromagnetic"}, "notes_on_the_results": {"notes": ["By Löwdin's projections, Cu's d orbitals hold 8.72 electrons, and dxy + dx²−y² − (dxz + dyz)/2 − dz² is −0.34, with z along the axis of Vzz. These counts move charge from anions to cations, so they compare only between sites with like neighbours, and to about 0.03 electron. A positive imbalance makes Vzz more positive, but uneven p orbitals, which aren't counted, often outweigh it.", "The remaining notes are on the crystal's structure and ground state.", "Without a U, the gap in r²SCAN of a compound with moments on an open d shell can be several times too narrow."]}, "run_times": {"this_property": ["r²SCAN single point with electric field gradients (16 atoms, 192 k-points, spin-polarised): 26 s on 16 vCPUs (AMD EPYC).", "r²SCAN single point (16 atoms, 192 k-points, spin-polarised): 32 s on 16 vCPUs (AMD EPYC).", "Together these used 15 vCPU-minutes."]}}